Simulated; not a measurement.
{"formula": "SrMg3Al", "space_group": "P2_1/m", "property": "optical response and colour of a metal", "method": {"name": "r²SCAN", "program": "dft", "known_error": "In our tests on 21 metals, its reflectance near 633 nm missed the measured one by 4 percentage points in the median, but by 19 to 28 in copper, TiN and AuAl₂, and in an earlier test by 38 in VN."}, "notes": ["The spectrum is that of independent particles, without local fields or spin–orbit coupling. The free electrons' damping isn't calculated, but taken as 0.1 eV. The transitions between bands are smeared by 0.1 eV, and their lifetimes, which would smooth peaks and dips, are left out.", "A reflectance is a flat surface's at normal incidence, and the colour is that of its mirror reflection in daylight. They and ε are means over polarisations. The film is free-standing and has that mean ε, and the sunlight is AM1.5G. The sphere is far smaller than the wavelength, and a value for a range is a mean over photon energy.", "The lowest plasmon is taken as the first energy at which ε₁ rises through zero with an ε₂ under 2, or under 5 if that zero is sharp. The strongest peak of energy loss can lie far higher. Over 8 eV ε₁ often grazes zero, so the plasmon can be many eV wide, and another zero could have counted. Its energy hasn't been tested against measurement."], "values": {"unscreened_plasma_energy_of_free_electrons_eV": 3.61, "least_unscreened_plasma_energy_over_polarisations_eV": 3.04, "polarisation_of_plasmon_and_onset": "in the direction in which the crystal conducts best", "lowest_plasmon_eV": 10.57, "interband_onset_eV": null, "reflectance_percent": {"450 nm": 72, "550 nm": 70, "633 nm": 69, "650 nm": 68}, "permittivity_at_633_nm": {"ε1": -13, "ε2": 26}, "interband_ε2": {"0.5 eV": 72, "0.75 eV": 49, "1 eV": 33, "1.25 eV": 26, "1.5 eV": 26, "2 eV": 25, "3 eV": 7.4, "5 eV": 1.9}, "plasmonic_quality_−ε1/ε2_at_633_nm": 0.51, "colour_CIELAB": {"L*": 87, "a*": 0, "b*": -1, "C*": 1}, "sunlight_absorbed_by_an_opaque_piece_percent": 32, "daylight_through_a_10_nm_film_percent": 20, "width_of_hyperbolic_range_eV": 0.0, "absorption_of_a_small_sphere_in_water_um2_per_um3": {"400 to 700 nm": 14, "700 to 1350 nm": 4.9}, "mean_interband_ε2_from_800_to_2500_nm": 38}, "structure": {"cell": {"a": 7.696, "b": 4.613, "c": 8.022, "beta": 106.47}, "sites": [["Sr", "2e", 0.1956, 0.25, 0.1772], ["Mg", "2e", 0.0888, 0.25, 0.6394], ["Mg", "2e", 0.6581, 0.25, 0.476], ["Mg", "2e", 0.6599, 0.25, 0.1067], ["Al", "2e", 0.4727, 0.25, 0.742]], "relaxed_in": "r²SCAN", "starting_structure": "a calculated one from the Alexandria database"}, "ground_state": {"method": "r²SCAN", "program": "dft", "energy_above_hull_meV_per_atom": 49, "magnetic_order": "none"}, "notes_on_the_results": {"notes": ["The free electrons' plasma energy is 3.61 eV (4.4 along b, 3.3 nearly perpendicular to the ab plane and 3.0 at 5° from a). The plasmon is given for light polarised in the direction in which the crystal conducts best. That polarisation's ε₁ first rises through zero at 1.29 eV, but with an ε₂ of 20 that is too damped to count as a plasmon. The lowest zero that is sharp, or has little loss, is the plasmon at 10.57 eV.", "Up to 8 eV, the mean ε₂ of the transitions between bands has a local peak of 32 at 1.8 eV. For light polarised in the direction in which the crystal conducts best, the ε₂ of the transitions between bands is already over 1 at 0.3 eV, the lowest energy that is looked at, so no onset is given. A clear window, in which it stays under 1 just above the plasmon, is looked for only where the plasmon lies under 5 eV.", "At 633 nm, depending on the polarisation, the reflectance runs from 67 to 71%, a contrast of 4 points.", "The absorption of a small sphere of it in water has no strong, clear peak between 0.5 and 5 eV, but rises to 276 μm² per μm³ by 5 eV. The sphere's plasmon needs ε₁ near −3.5 and a small ε₂.", "From 1.30 eV to 1.71 eV, ε₁ is negative for one polarisation and positive for another, and that is the widest of several such stretches. But to count as hyperbolic it has to be larger in size than ε₂ in both, and no such range is 0.05 eV wide. Within that stretch it comes nearest at 1.51 eV, where ε is −7.0 + 29i nearly perpendicular to the bc plane and 5.6 + 25i along b."]}, "run_times": {"this_property": ["r²SCAN single point with independent-particle optics (10 atoms, 240 k-points, 120-point k-mesh for the optics, 129 bands, k·p interpolation between the k-points): 36 s on 16 vCPUs (AMD EPYC)."]}}